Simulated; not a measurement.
{"title": "On α-AlF₃(01-12) at its sixfold site, AlCl(CH₃)₂ hands one Cl to one Al atom that has 1 already, and leaves with one of the surface's halogen atoms", "sort": "barrier of a ligand exchange", "process": "A model of a step in thermal atomic layer etching. Materials and reagents are varied systematically, so this pair needn't be a known or workable etch.", "equation": "F* + AlCl(CH₃)₂ → Cl* + AlF(CH₃)₂", "notation": "A star marks what is bound to the surface. Each gas is the one written molecule, though some would condense or form dimers, as those of Al and Ga do strongly.", "surface": "α-AlF₃(01-12) at its sixfold site. The reacting atom is one of the top Al atoms, chosen for its bonds to F. Before any exchange it has 6 F as neighbours, of which 1 F is terminal. Only paths that hand the ligand to that atom were searched. It already carries 1 Cl in place of as many of the surface's F, in the lowest form that a search with the potential and DFT's relaxations found.", "series": [{"series": "On fluorides and fluorinated surfaces, AlCl(CH₃)₂ hands one Cl to a metal atom that has 1 already, and leaves with one of the surface's halogen atoms", "what_changes": "the surface", "here": "α-AlF₃(01-12) at its sixfold site"}, {"series": "On surfaces of AlF₃, AlCl(CH₃)₂ hands one Cl to a metal atom that has 1 already, and leaves with one of the surface's halogen atoms", "what_changes": "the face or the site", "here": "α-AlF₃(01-12) at its sixfold site"}, {"series": "On α-AlF₃(01-12) at its sixfold site, a reagent hands one Cl to one Al atom that has 1 already, and leaves with one of the surface's halogen atoms", "what_changes": "the reagent", "here": "AlCl(CH₃)₂"}, {"series": "On α-AlF₃(01-12) at its sixfold site, AlCl(CH₃)₂ hands one Cl after another to one Al atom", "what_changes": "the number that the atom has already", "here": 1}], "method": {"slab": "The slab was cut from the crystal, at r²SCAN+rVV10's lattice, as a stoichiometric and nonpolar one whose ending the learned potential PET-MAD chose. Both its sides were relaxed in r²SCAN+rVV10 before its lowest atoms were held. For this record DFT relaxed all but the 56 held atoms of the slab's 192 (Al₄₈ClF₁₄₃), in a periodic cell of 13.87 by 13.87 Å at 88° (1.92 nm²) that is 27.5 Å high.", "dft": "Plane-wave PAW DFT, with a cutoff of 570 eV (around which the plane waves fade out), the Γ point alone, Gaussian smearing of 0.02 eV and a dipole correction. Each gas is one molecule in a box, at the same cutoff. Structures were converged on r²SCAN+rVV10's own forces, to 0.03 eV/Å unless a doubt says otherwise, by our optimiser, in which a learned potential only chooses the next point. Each energy is then a single point with a search for lower electronic states, magnetic ones included. The values in HSE06-D3(BJ), rev-vdW-DF2, RPBE and ωB97M-V are such single points on r²SCAN+rVV10's structures, and not those methods' own minima or saddles. RPBE has no dispersion term, so can put a state that dispersion binds, as it does a large adsorbed molecule, far too high.", "search": "Paths were searched with the potential PET-MAD (PET-MAD-S 1.6, learned from r²SCAN without spin), with D3(BJ) added. From 16 choices of reacting atoms it relaxed 210 poses with the bonds half made, tried to climb from 44 of them to saddles, and drove the bonds from 20 other starts, and found 22 paths, repeats included. The choices were of these sorts: Al goes to a bridging F of the same Al atom; Al goes to a bridging F that isn't bonded to that Al atom; Al goes to a terminal F that isn't bonded to that Al atom. 4 of the lowest paths were then tried in DFT. The record gives one that runs downhill from the gas if there is one, and otherwise the lowest, preferring those without side reactions. A lower path, or another reaction altogether, may exist. Any barrier between the gas and the path's start wasn't searched for in DFT. Where a path's products lie above its saddle, it was ranked mostly by their energy in the potential.", "zero_point_terms": "They are harmonic, from the vibrations of 19 atoms at and around the reacting bonds, with all the others held.", "warnings": "The optimiser's points go through the program's interface for dynamics, which can warn of a trajectory's energy whenever the search jumps to an unrelated structure. A real change of electronic state at a given structure shows against its single point, and is then listed as a doubt."}, "known_errors": ["This sort missed our check against the temperatures at which chlorosilanes begin to exchange Cl for F on fluoride powders, which tests only an order. Over 14 cases, the path's highest point over the free reagent in r²SCAN+rVV10 put 16 of 22 like pairs (73%) in the measured order, where the mark was 75% and chance gives 50%. No other reagent or sort of surface was tested. Si(CH₃)₄, which doesn't react, lay above SiCl₄ on 5 of the 5 fluorides that have both values, where the mark was 5 of 6. No single step's measured barrier was found.", "A search with twice the effort and another seed led DFT to a highest saddle or a product over 0.1 eV lower in 8 of 28 repeated cases (by up to 1.19 eV), and to another sort of outcome in 3. On bare oxides alone, it found a lower one in 4 of 7. A finer k-mesh changed 14 cases' energies by 0.003 eV on average (0.4% of their mean size), and by at most 0.01.", "Molecules and crystals passed our check of the changes between like cases, against measured or tabulated enthalpies, which include the vibrations that these energies lack. r²SCAN+rVV10's mean errors, with their shares of the enthalpies' mean size, were 0.17 eV (5%) for 19 sublimations of halides, 0.10 eV (9%) for 13 gaseous dimers and adducts, 0.31 eV (33%) for 9 gas reactions that each exchange two to four F for Cl (half of it from InF₃ alone) and 0.33 eV (35%) for 4 reactions that form gaseous acetylacetonates. In the first two groups its values mostly lie above the enthalpies. On r²SCAN+rVV10's structures the four shares were 4, 8, 50 and 52% in HSE06-D3(BJ); 11, 10, 39 and 46% in rev-vdW-DF2; 43, 42, 41 and 53% in RPBE; 4, 5, 35 and 24% in ωB97M-V.", "Energies are electronic ones, extrapolated to no smearing, with no zero-point, thermal or entropy terms and no spin–orbit coupling. They hold for this slab and coverage, and the slab's size wasn't varied for this case.", "No deeper bound state was searched for in this case."], "reacting_bonds": {"site_and_mechanism": "Al goes to a terminal F that isn't bonded to that Al atom", "bonds_to_form": ["Cl194–Al18", "Al193–F183"], "bonds_to_break": ["Al193–Cl194"]}, "outcome": "No saddle was found on this path, and the barrier is unknown. The atoms were dragged into the product's bonding, and fell out of it when they were let go. The path ends -0.13 eV from the products apart, with a force of 1.7 eV/Å, so it may rise well above them.", "values": [{"quantity": "barrier", "definition": "No saddle was found, in r²SCAN+rVV10. The other methods didn't test that.", "eV": null}, {"quantity": "adsorption energy", "definition": "The energy of the path's start less that of the reactants apart. It's negative where the gas binds. That state is a chemically bound adduct, with Al193–F183 formed. Only places near the reacting sites were searched.", "eV": {"r²SCAN+rVV10": -2.25, "HSE06-D3(BJ)": -2.16, "rev-vdW-DF2": -1.92, "RPBE": -0.96, "ωB97M-V": -2.19}, "agreement": "The slab's 4 methods with dispersion agree on the sign, and span 0.33 eV, or 15% of r²SCAN+rVV10's value. RPBE, without dispersion, has the same sign as r²SCAN+rVV10.", "zero_point_term_to_add_eV": {"r²SCAN+rVV10": 0.08}}, {"quantity": "reaction energy", "definition": "The energy of the products apart less that of the reactants apart. It's negative where the step releases energy. The surface after was relaxed from this path's end, and may not be in its lowest form.", "eV": {"r²SCAN+rVV10": 0.13, "HSE06-D3(BJ)": 0.1, "rev-vdW-DF2": 0.1, "RPBE": 0.2, "ωB97M-V": 0.09}, "agreement": "The slab's 4 methods with dispersion agree on the sign, and span 0.04 eV, or 31% of r²SCAN+rVV10's value. RPBE, without dispersion, has the same sign as r²SCAN+rVV10.", "zero_point_term_to_add_eV": {"r²SCAN+rVV10": -0.01}}], "notes": ["Once the gas had left, the ligand moved to another atom, from Al18 to Al48.", "DFT also converged a saddle of a proposed path, at -1.72 eV from the reactants apart, which isn't on the path that is given."], "states": {"about": "All of these are r²SCAN+rVV10's, unless a key names another method. An atom's number is its place in the cell, and a bonded neighbour is any atom within about 1.3 times the sum of the covalent radii, which at a saddle can be a mere contact. Energies count from the surface before the step, with any arriving gas far away. A slab's gap and edges are those of the whole thin slab at its k-points, surface states and underside included, so they aren't the material's own. Where a molecule has no bound empty level, its LUMO is a state of its box. The dipole is the whole cell's, and is positive where its positive end is on top.", "in_order": [{"state": "the surface before the step", "is": "a minimum", "bonded_neighbours_Å": {"Al18": "F65 1.83, F117 1.84, F105 1.84, F104 1.85, F61 1.91, Cl192 2.14", "F183": "Al48 1.66"}, "bader_charges_e": {"Al18": 2.63, "F183": -0.87}, "gap_eV": {"r²SCAN+rVV10": 5.27, "HSE06-D3(BJ)": 6.19}, "band_edges_from_the_vacuum_eV": {"r²SCAN+rVV10": {"highest_filled": -8.7, "lowest_empty": -3.43}, "HSE06-D3(BJ)": {"highest_filled": -9.37, "lowest_empty": -3.18}}, "dipole_e_Å": -0.01}, {"state": "the arriving gas", "is": "a molecule of AlC₂H₆Cl", "lengths_Å": {"Al193–Cl194": 2.11}, "bonded_neighbours_Å": {"Al193": "C199 1.94, C195 1.94, Cl194 2.11", "Cl194": "Al193 2.11"}, "bader_charges_e": {"Al193": 2.36, "Cl194": -0.85}, "homo_lumo_gap_eV": {"r²SCAN+rVV10": 5.82, "HSE06-D3(BJ)": 6.49}}, {"state": "the path's start", "is": "a minimum", "energy_eV": -2.25, "lengths_Å": {"Cl194–Al18": 4.29, "Al193–F183": 1.84, "Al193–Cl194": 2.3}, "bonded_neighbours_Å": {"Al18": "F117 1.78, F104 1.85, F105 1.85, F65 1.86, F61 1.89, Cl192 2.15", "F183": "Al48 1.76, Al193 1.84", "Al193": "F183 1.84, C195 1.93, C199 1.95, Cl194 2.30", "Cl194": "Al193 2.30, Al29 2.31"}, "bader_charges_e": {"Al18": 2.63, "F183": -0.91, "Al193": 2.42, "Cl194": -0.83, "sum over the atoms from the gas": 0.1}, "gap_eV": {"r²SCAN+rVV10": 4.26, "HSE06-D3(BJ)": 5.14}, "dipole_e_Å": 0.42, "other_bonds_since_the_reactants": "Al29–Cl194 formed"}, {"state": "the path's end", "is": "no minimum, but the point to which the atoms were dragged", "energy_eV": 0.0, "lengths_Å": {"Cl194–Al18": 2.81, "Al193–F183": 1.77, "Al193–Cl194": 3.59}, "other_bonds_since_the_reactants": "Al29–Cl194 formed"}, {"state": "the surface after the step", "is": "a minimum", "lengths_Å": {"Cl194–Al18": 4.63}, "bonded_neighbours_Å": {"Al18": "F65 1.83, F117 1.84, F105 1.84, F104 1.85, F61 1.91, Cl192 2.14", "Cl194": "Al48 2.14"}, "bader_charges_e": {"Al18": 2.63, "Cl194": -0.81}, "gap_eV": {"r²SCAN+rVV10": 5.22, "HSE06-D3(BJ)": 6.15}, "band_edges_from_the_vacuum_eV": {"r²SCAN+rVV10": {"highest_filled": -8.67, "lowest_empty": -3.44}, "HSE06-D3(BJ)": {"highest_filled": -9.33, "lowest_empty": -3.19}}, "dipole_e_Å": -0.02, "other_bonds_since_the_reactants": "Al48–Cl194 formed"}, {"state": "the leaving gas", "is": "a molecule of AlC₂H₆F", "lengths_Å": {"Al193–F183": 1.66}, "bonded_neighbours_Å": {"F183": "Al193 1.66", "Al193": "F183 1.66, C195 1.94, C199 1.94"}, "bader_charges_e": {"F183": -0.89, "Al193": 2.41}, "homo_lumo_gap_eV": {"r²SCAN+rVV10": 6.15, "HSE06-D3(BJ)": 6.7}}]}, "structures": {"about": "Positions in Å of the reacting groups and the atoms that hold them, with the vacuum along +z. The minima and saddles are r²SCAN+rVV10's. The slab is periodic in its plane, so two bonded atoms may be printed a cell apart.", "the path's start": "Al18 10.79 0.41 14.89; Al29 10.69 -3.09 14.77; Al48 14.17 -3.09 14.81; F61 11.09 0.06 13.06; F65 12.61 0.09 15.09; F104 11.21 2.15 14.39; F105 9.04 0.69 14.37; F117 10.45 -1.33 15.00; F183 13.96 -2.77 16.53; Cl192 10.43 0.94 16.94; Al193 13.10 -3.48 17.99; Cl194 11.01 -3.28 17.05; C195 13.22 -2.11 19.35; H196 12.57 -2.32 20.21; H197 14.23 -2.00 19.74; H198 12.91 -1.14 18.95; C199 13.61 -5.35 18.05; H200 14.63 -5.52 17.68; H201 13.60 -5.74 19.08; H202 12.92 -5.98 17.49", "the surface after the step": "Al18 10.82 0.40 14.91; Al29 10.64 -3.05 14.53; Al48 14.15 -3.06 14.92; F61 11.07 0.00 13.07; F65 12.61 0.09 15.07; F104 11.20 2.13 14.37; F105 9.06 0.63 14.39; F117 10.52 -1.40 15.12; Cl192 10.45 0.96 16.95; Cl194 13.79 -2.50 16.95"}, "run_times": ["search for low forms with the learned potential PET-MAD and D3(BJ), 2 runs (192 atoms): 1,493 to 2,279 s each on 16 vCPUs (AMD EPYC, Intel Xeon).", "r²SCAN+rVV10 relaxation, with the learned potential PET-MAD choosing the steps, 8 runs (192 to 202 atoms): 77 to 1,812 s each on 16 vCPUs (AMD EPYC, Intel Xeon).", "r²SCAN+rVV10 single point, with a search for lower electronic states, 10 runs (192 to 202 atoms): 86 to 392 s each on 16 vCPUs (AMD EPYC, Intel Xeon, Intel Xeon 6975P-C, Intel Xeon Platinum 8259CL, Intel Xeon Platinum 8488C).", "search for a molecule's low forms with the learned potential OrbMol-v2, 2 runs (10 atoms): 18 to 21 s each on 8 vCPUs (AMD EPYC).", "search for the step's paths with the learned potential PET-MAD and D3(BJ) (202 atoms): 11,519 s on 16 vCPUs (AMD EPYC).", "r²SCAN+rVV10 relaxation of a molecule in the DFT code, with the learned potential PET-MAD choosing the steps, 3 runs (10 atoms): 19 to 35 s each on 8 vCPUs (AMD EPYC).", "r²SCAN+rVV10 single point of a molecule in the DFT code, with a search for lower electronic states, 5 runs (10 atoms): 26 to 54 s each on 8 vCPUs (AMD EPYC).", "r²SCAN+rVV10 search for saddles and their ends in the DFT code, with the learned potential PET-MAD choosing the steps (202 atoms): 2,120 s on 16 vCPUs (AMD EPYC).", "rev-vdW-DF2 single point of a molecule in the DFT code, with a search for lower electronic states, 4 runs (10 atoms): 18 to 37 s each on 8 vCPUs (AMD EPYC).", "RPBE single point of a molecule in the DFT code, with a search for lower electronic states, 4 runs (10 atoms): 11 to 114 s each on 8 vCPUs (AMD EPYC, Intel Xeon).", "HSE06-D3(BJ) single point of a molecule in the DFT code, with a search for lower electronic states, 4 runs (10 atoms): 29 to 155 s each on 8 vCPUs (AMD EPYC, Intel Xeon).", "ωB97M-V single point of a molecule in the DFT code, with a search for lower electronic states, 2 runs (10 atoms): 50 to 91 s each on 8 vCPUs (AMD EPYC).", "rev-vdW-DF2 single point, with a search for lower electronic states, 4 runs (192 atoms): 57 to 157 s each on 16 vCPUs (AMD EPYC, Intel Xeon).", "RPBE single point, with a search for lower electronic states, 4 runs (192 atoms): 40 to 130 s each on 16 vCPUs (AMD EPYC, Intel Xeon).", "HSE06-D3(BJ) single point, with a search for lower electronic states, 2 runs (192 atoms): 17 to 21 s each on one H100.", "ωB97M-V single point, with a search for lower electronic states, 2 runs (192 atoms): 41 to 46 s each on one H100.", "rev-vdW-DF2 single points on 2 structures in the DFT code, with a search for lower electronic states (202 atoms): 118 s on 16 vCPUs (AMD EPYC).", "RPBE single points on 2 structures in the DFT code, with a search for lower electronic states (202 atoms): 174 s on 16 vCPUs (AMD EPYC).", "HSE06-D3(BJ) single points on 2 structures in the DFT code, with a search for lower electronic states (202 atoms): 39 s on one H100.", "ωB97M-V single points on 2 structures in the DFT code, with a search for lower electronic states (202 atoms): 94 s on one H100.", "r²SCAN+rVV10 force constants by finite differences in the DFT code, 3 runs (192 to 202 atoms): 1,797 to 3,908 s each on 16 vCPUs (Intel Xeon).", "r²SCAN+rVV10 force constants by finite differences in the DFT code, 2 runs (10 atoms): 241 to 766 s each on 8 vCPUs (AMD EPYC, Intel Xeon).", "HSE06-D3(BJ) single point, with a search for lower electronic states, 2 runs (192 atoms): 16 to 17 s each on one H200.", "ωB97M-V single point, with a search for lower electronic states, 2 runs (192 atoms): 45 to 48 s each on one H200.", "r²SCAN+rVV10 relaxation of a molecule in the DFT code, with the learned potential OrbMol-v2 choosing the steps, 2 runs (10 atoms): 19 to 28 s each on 16 vCPUs (AMD EPYC).", "a run of the DFT code that needed more memory, 2 runs (10 atoms): 33 to 49 s each on 8 vCPUs (AMD EPYC).", "ωB97M-V single point of a molecule in the DFT code, with a search for lower electronic states, 2 runs (10 atoms): 17 to 19 s each on one H200."]}